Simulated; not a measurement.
{"material": "amorphous SiO₂/largely crystalline HfO₂ with an oxide layer of 75% Li and 25% Dy", "family": "dipole layers between amorphous silica and largely crystalline hafnia", "design": {"dopant": "Li", "codopant": "Dy", "share": 25}, "added_cations_1e14_per_cm2": {"Dy": 1.81, "Li": 5.44}, "method": "Learned potentials made this structure. NEP89 quenched the two films, and PET-MAD relaxed them, and then, with every mass set to 25 u, melted the middle of the stack at 5000 K, held it at 3200 K for 4.5 ps, cooled it to 1400 K in 9 ps and then to 100 K, and relaxed it. r²SCAN in our DFT code at 500 eV (PAW, Γ point, dipole correction) then relaxed it for up to 12 steps, towards 0.12 eV/Å. Atoms tagged 0 stayed where the potentials put them, and those tagged 2 moved as one body. The undoped stacks' and crystalline oxides' values were calculated beforehand in our DFT code, with the same PAW files. A threshold shift is the vacuum step of a blank, which is the same stack with a layer of HfO₂, less this stack's. The learned potential is poor for open 4f shells, so it melted Y in place of Dy, and only the DFT relaxation tells the two apart. There Dy is trivalent, with its 4f electrons held in the core, so their levels are left out of the gap.", "check_against_measurements": "This method missed its check: for six elements, differences between mean shifts were 0.32 V off, where 0.25 was allowed and predicting no change gives 0.44. That supports a large change's direction, and not its size. The other quantities are unchecked. Measured with Dy alone, in other stacks: about −0.25 V from a 1 nm cap, of which an unknown share reached the interface (Van Elshocht et al., Journal of Vacuum Science and Technology B 27, 209, 2009). No measured shift was compared for Li.", "limits": "There is no silicon channel, gate metal or fixed charge, and the layer was put at the interface by hand. The potentials have no explicit long-range electrostatics. PET-MAD's energies favour large dipoles more than r²SCAN's do, so it probably exaggerates differences between layers. The slab's free faces can set its gap. The melt's height is fixed by an assumed volume for each oxide, which the added thickness mostly repeats.", "note": "This is one small glass. Its step scatters from glass to glass by 0.6 to 1.2 V, depending on the layer, so only the mean of many is a prediction. A state's shares are as our DFT code divides it among the atoms, and another division would give other shares.", "caution": "Some of these results are doubtful; see the notes after them.", "zero_of_the_shifts": "The blank only adds HfO₂ to HfO₂, which should shift nothing, yet its vacuum step lies 0.26 ± 0.05 V from that of the stack with no layer, for an unknown cause. So the zero of these shifts is unsure by about that much, and those from the blank were mostly more negative than the measured ones.", "threshold_shift_of_all_cells_V": {"mean": -0.707, "standard_error": 0.075, "cells": 128, "mean_from_the_stack_with_no_layer": -0.443}, "r2SCAN": {"vacuum_step_hafnia_less_silica_eV": 0.815, "slab_gap_eV": 3.462, "highest_filled_state_shares": {"O": 0.95, "Si": 0.0, "Hf": 0.05, "Li": 0.0, "Dy": 0.0}, "lowest_empty_state_shares": {"O": 0.68, "Si": 0.26, "Hf": 0.0, "Li": 0.05, "Dy": 0.01}, "threshold_shift_V": -2.18, "largest_force_left_eV_per_angstrom": 0.09, "dopants": {"Dy": {"effective_coordination_number": 5.78, "oxygen_bond_angstrom": 2.269, "share_of_its_oxygens_on_Si": 0.7, "share_of_its_oxygens_on_Hf": 0.4}, "Li": {"effective_coordination_number": 2.77, "oxygen_bond_angstrom": 1.932, "share_of_its_oxygens_on_Si": 1.0, "share_of_its_oxygens_on_Hf": 0.13}}, "Si_O_Si_bridges": 38, "oxygens_on_one_Si": 20, "O_O_bonds": 0}, "structure_from_the_learned_potentials": {"cell_angstrom": [10.5, 10.5, 28.0], "elements": "O O O O O Si Si O Si Si Si Si O O O O O O Si O O O Si O Si Si O Si Si O O O O O O Si O O O O Si O O O O Si Si Si O O O Si Si Si O O O O O O O Si O O O Si O O Si Si O O Hf O O O Hf Hf O O O O Hf O O Hf O O Hf O Hf O O O Hf O O O O O Hf Hf O O O O O O O Hf O O O O O O O Hf Hf Hf Hf O O O O O Hf O O Hf Hf O O Hf Hf O O Hf Hf O Hf Hf O O Li O Li Li O Dy Li Li Dy O Li O O O", "tags": "00011101110100101100001110110011101000110001010010101100001001111000111112211211212111211122221112222112222221121112112221112222221211211211122111111111111111", "positions_angstrom": [[0.65, 7.372, 8.68], [7.923, 1.244, 8.909], [8.606, 9.774, 5.896], [4.826, 9.168, 12.131], [3.076, 0.07, 10.809], [8.305, 0.266, 15.694], [7.054, 9.508, 6.339], [9.16, 9.386, 15.67], [8.318, 2.794, 9.336], [4.105, 9.009, 13.581], [3.577, 5.791, 7.271], [4.418, 9.605, 10.591], [9.646, 9.429, 8.204], [1.666, 3.479, 5.344], [8.816, 7.976, 10.177], [0.365, 2.667, 7.442], [0.263, 2.198, 13.475], [2.658, 3.074, 9.812], [6.63, 6.561, 7.074], [2.725, 1.775, 6.965], [2.504, 6.864, 6.672], [7.392, 6.573, 8.519], [6.157, 4.496, 10.89], [6.994, 5.909, 11.002], [8.146, 6.484, 9.944], [6.426, 0.661, 8.646], [5.421, 0.318, 9.906], [9.087, 8.3, 14.241], [10.016, 9.482, 6.635], [9.395, 3.806, 5.571], [9.779, 2.912, 9.947], [9.372, 5.51, 10.11], [4.057, 8.398, 9.674], [0.58, 0.2, 6.452], [8.403, 3.57, 13.516], [1.262, 1.297, 7.455], [8.175, 3.65, 7.884], [7.003, 2.709, 5.645], [7.202, 3.334, 10.426], [3.022, 5.108, 11.376], [0.353, 3.848, 6.295], [1.536, 0.612, 8.884], [5.041, 6.431, 7.363], [6.213, 1.741, 13.337], [3.737, 4.37, 6.525], [3.726, 4.344, 12.734], [5.783, 1.675, 5.954], [3.136, 2.977, 5.96], [9.608, 9.101, 12.985], [4.432, 2.27, 5.227], [2.812, 8.017, 13.696], [7.929, 3.869, 6.298], [3.413, 4.468, 9.908], [1.501, 0.038, 10.416], [6.676, 9.743, 7.911], [6.801, 7.912, 6.169], [5.627, 1.62, 7.589], [6.175, 0.134, 5.512], [4.953, 8.238, 14.783], [0.434, 5.36, 6.912], [0.163, 8.031, 6.219], [10.145, 8.472, 9.417], [0.801, 9.064, 10.401], [8.157, 6.826, 16.974], [3.642, 5.265, 14.061], [0.928, 6.899, 7.125], [2.892, 5.455, 8.702], [7.207, 5.324, 6.187], [7.495, 2.36, 14.074], [10.041, 3.583, 13.961], [5.023, 4.466, 9.713], [2.885, 2.982, 12.857], [3.556, 2.739, 17.453], [1.571, 0.228, 20.76], [10.316, 8.333, 22.77], [10.348, 7.407, 14.763], [6.654, 7.914, 16.233], [3.319, 1.645, 21.244], [10.339, 6.855, 19.083], [0.032, 1.671, 19.086], [6.82, 0.275, 22.715], [1.626, 1.862, 16.993], [10.317, 6.893, 21.247], [6.138, 8.93, 17.878], [3.77, 2.473, 15.437], [8.7, 5.755, 18.516], [5.067, 8.008, 20.956], [3.253, 9.739, 18.238], [1.598, 0.325, 18.654], [5.124, 1.222, 17.126], [5.068, 9.481, 22.345], [8.579, 5.48, 20.761], [3.318, 0.276, 22.716], [8.565, 8.006, 20.959], [5.249, 1.157, 15.021], [3.324, 1.659, 19.122], [8.561, 1.114, 14.313], [6.814, 8.334, 22.773], [5.068, 2.759, 20.953], [6.819, 5.524, 22.716], [5.068, 4.231, 22.344], [1.612, 5.969, 18.525], [5.097, 6.505, 16.639], [10.321, 5.524, 22.72], [3.318, 5.526, 22.718], [3.319, 8.336, 22.771], [8.579, 0.228, 20.761], [1.57, 5.478, 20.761], [10.32, 0.274, 22.718], [0.655, 8.606, 16.227], [6.76, 10.25, 15.613], [8.568, 2.757, 20.958], [5.399, 3.746, 17.997], [0.425, 9.454, 17.957], [7.616, 7.724, 14.411], [1.567, 8.006, 20.96], [1.357, 9.983, 15.137], [3.543, 6.775, 15.284], [3.316, 6.896, 21.245], [6.816, 6.895, 21.247], [1.568, 9.481, 22.346], [3.389, 6.768, 19.159], [6.788, 6.294, 19.117], [6.786, 2.651, 15.533], [5.073, 0.232, 20.76], [10.32, 3.084, 22.768], [8.568, 9.48, 22.346], [6.816, 3.085, 22.769], [1.571, 2.756, 20.956], [1.57, 4.23, 22.345], [10.208, 2.792, 17.455], [3.32, 3.084, 22.77], [6.652, 1.304, 19.157], [4.972, 5.648, 18.562], [6.817, 1.647, 21.245], [3.026, 4.626, 17.798], [3.836, 0.042, 14.107], [8.571, 4.23, 22.345], [5.076, 10.337, 18.677], [8.351, 3.782, 17.988], [6.925, 2.448, 17.63], [10.319, 1.643, 21.244], [5.069, 5.481, 20.759], [0.097, 4.632, 12.876], [10.164, 4.484, 8.908], [1.995, 7.018, 16.629], [0.892, 8.314, 13.263], [2.579, 7.387, 9.708], [5.32, 4.244, 12.263], [1.01, 3.077, 11.476], [3.642, 1.527, 9.42], [9.856, 0.424, 12.792], [1.992, 1.462, 14.597], [0.712, 0.918, 11.437], [9.032, 5.035, 11.947], [10.226, 3.582, 15.547], [0.233, 4.564, 18.143], [8.652, 1.276, 16.92]]}, "structure_after_r2SCAN": {"cell_angstrom": [10.5, 10.5, 28.0], "elements": "O O O O O Si Si O Si Si Si Si O O O O O O Si O O O Si O Si Si O Si Si O O O O O O Si O O O O Si O O O O Si Si Si O O O Si Si Si O O O O O O O Si O O O Si O O Si Si O O Hf O O O Hf Hf O O O O Hf O O Hf O O Hf O Hf O O O Hf O O O O O Hf Hf O O O O O O O Hf O O O O O O O Hf Hf Hf Hf O O O O O Hf O O Hf Hf O O Hf Hf O O Hf Hf O Hf Hf O O Li O Li Li O Dy Li Li Dy O Li O O O", "tags": "00011101110100101100001110110011101000110001010010101100001001111000111112211211212111211122221112222112222221121112112221112222221211211211122111111111111111", "positions_angstrom": [[0.65, 7.372, 8.68], [7.923, 1.244, 8.909], [8.606, 9.774, 5.896], [4.956, 9.314, 12.12], [3.102, 0.052, 10.789], [8.43, 0.606, 15.598], [7.054, 9.508, 6.339], [9.271, 9.717, 15.583], [8.322, 2.794, 9.34], [4.214, 9.266, 13.566], [3.577, 5.791, 7.271], [4.463, 9.614, 10.593], [9.646, 9.429, 8.204], [1.666, 3.479, 5.344], [8.844, 7.984, 10.178], [0.365, 2.667, 7.442], [0.363, 2.445, 13.413], [2.776, 3.112, 9.845], [6.63, 6.561, 7.074], [2.725, 1.775, 6.965], [2.504, 6.864, 6.672], [7.392, 6.573, 8.519], [6.212, 4.555, 10.881], [7.076, 5.944, 11.007], [8.189, 6.5, 9.916], [6.426, 0.661, 8.646], [5.42, 0.344, 9.888], [9.2, 8.595, 14.176], [10.016, 9.482, 6.635], [9.395, 3.806, 5.571], [9.794, 2.912, 9.92], [9.413, 5.52, 10.041], [4.117, 8.364, 9.73], [0.58, 0.2, 6.452], [8.552, 3.86, 13.377], [1.262, 1.297, 7.455], [8.175, 3.65, 7.884], [7.003, 2.709, 5.645], [7.213, 3.354, 10.419], [3.106, 5.28, 11.312], [0.353, 3.848, 6.295], [1.536, 0.612, 8.884], [5.041, 6.431, 7.363], [6.364, 2.01, 13.185], [3.737, 4.37, 6.525], [3.772, 4.559, 12.718], [5.783, 1.675, 5.954], [3.136, 2.977, 5.96], [9.726, 9.362, 12.901], [4.432, 2.27, 5.227], [2.936, 8.261, 13.663], [7.929, 3.869, 6.298], [3.498, 4.526, 9.905], [1.523, 0.074, 10.425], [6.676, 9.743, 7.911], [6.801, 7.912, 6.169], [5.627, 1.62, 7.589], [6.175, 0.134, 5.512], [5.059, 8.549, 14.777], [0.434, 5.36, 6.912], [0.163, 8.031, 6.219], [10.17, 8.489, 9.423], [0.806, 9.111, 10.4], [8.37, 7.222, 16.872], [3.711, 5.523, 14.009], [0.928, 6.899, 7.125], [2.892, 5.455, 8.702], [7.207, 5.324, 6.187], [7.63, 2.654, 13.926], [10.19, 3.869, 13.857], [5.1, 4.554, 9.68], [2.928, 3.198, 12.812], [3.742, 3.152, 17.29], [1.777, 0.686, 20.628], [10.522, 8.791, 22.638], [10.457, 7.713, 14.719], [6.808, 8.261, 16.166], [3.525, 2.102, 21.112], [10.548, 7.28, 18.924], [0.231, 2.112, 18.968], [7.026, 0.732, 22.583], [1.79, 2.23, 16.846], [10.523, 7.351, 21.115], [6.318, 9.335, 17.78], [3.927, 2.791, 15.288], [8.907, 6.147, 18.406], [5.273, 8.465, 20.825], [3.451, 10.17, 18.153], [1.793, 0.748, 18.532], [5.306, 1.611, 16.985], [5.274, 9.938, 22.213], [8.785, 5.937, 20.629], [3.524, 0.733, 22.585], [8.771, 8.463, 20.827], [5.386, 1.47, 14.884], [3.507, 2.127, 18.978], [8.685, 1.411, 14.194], [7.02, 8.791, 22.641], [5.274, 3.216, 20.821], [7.025, 5.981, 22.584], [5.274, 4.688, 22.212], [1.808, 6.347, 18.429], [5.293, 6.836, 16.545], [10.527, 5.982, 22.588], [3.524, 5.983, 22.586], [3.525, 8.793, 22.639], [8.785, 0.685, 20.629], [1.776, 5.935, 20.629], [10.526, 0.731, 22.586], [0.743, 8.932, 16.195], [6.887, 10.591, 15.5], [8.774, 3.214, 20.826], [5.562, 4.138, 17.851], [0.577, 9.91, 17.86], [7.716, 8.048, 14.329], [1.773, 8.464, 20.828], [1.481, 10.241, 15.045], [3.678, 7.045, 15.259], [3.522, 7.353, 21.114], [7.022, 7.352, 21.115], [1.774, 9.938, 22.214], [3.592, 7.153, 19.03], [6.983, 6.711, 18.979], [6.916, 2.991, 15.363], [5.279, 0.689, 20.628], [10.526, 3.541, 22.636], [8.774, 9.937, 22.214], [7.022, 3.542, 22.638], [1.777, 3.214, 20.824], [1.776, 4.687, 22.213], [10.368, 3.195, 17.353], [3.526, 3.542, 22.638], [6.851, 1.747, 19.017], [5.18, 6.029, 18.467], [7.023, 2.104, 21.113], [3.197, 5.046, 17.573], [3.962, 0.324, 14.013], [8.777, 4.687, 22.213], [5.278, 10.764, 18.565], [8.516, 4.184, 17.839], [7.09, 2.856, 17.473], [10.525, 2.1, 21.112], [5.275, 5.938, 20.627], [0.258, 4.856, 12.722], [10.146, 4.454, 8.856], [2.146, 7.416, 16.556], [1.034, 8.619, 13.299], [2.666, 7.308, 9.902], [5.357, 4.385, 12.245], [1.067, 3.193, 11.412], [3.728, 1.545, 9.56], [9.958, 0.671, 12.776], [2.109, 1.743, 14.562], [0.818, 1.024, 11.445], [9.111, 5.233, 11.941], [10.388, 3.95, 15.428], [0.402, 4.954, 18.041], [8.804, 1.649, 16.784]]}, "notes_on_the_results": {"known_limit": "Where our DFT code holds a lanthanide's 4f shell in the core, it uses pslibrary's PAW files with an added f projector. That projector was set by agreement with VASP, so a repeat in VASP isn't wholly independent. "}, "run_times": ["melt and quench of 2 cells with the learned potential PET-MAD, 64 runs (158 atoms): 2,567 to 4,824 s each on 4 vCPUs (AMD EPYC, Intel Xeon).", "r²SCAN relaxation in our DFT code, 128 runs (158 atoms): 110 to 700 s each on 16 vCPUs (AMD EPYC, Intel Xeon).", "HSE06 single point in our DFT code, 4 runs (158 atoms): 462 to 659 s each on 16 vCPUs (AMD EPYC)."]}